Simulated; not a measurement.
{"formula": "HfMnAl2", "space_group": "Cmcm", "property": "plasma frequency and Fermi velocity", "method": {"name": "r²SCAN", "program": "The DFT code and BoltzTraP2 26.3.1", "known_error": "In our tests on 28 metals, its plasma frequencies missed the measured ones by 13% in the median and were mostly too high, most of all in the magnets Fe and FeSn, at 1.7 and 2.6 times the measured."}, "notes": ["BoltzTraP2 interpolated the bands from 264 irreducible k-points. The sums over the Fermi surface are at 300 K, without spin–orbit coupling. The plasma frequency is Drude's, unscreened. All electrons are taken to have one mean free path λ, which isn't calculated. Correlations that make electrons heavier are left out.", "These are the figures of the magnetic order that is given, and can change much with that order.", "The remaining notes are on the crystal's structure and ground state.", "r²SCAN can give a metal moments that are too large, or that the real one lacks, and can choose the wrong order."], "values": {"plasma_frequency_eV": 3.21, "rms_fermi_velocity_1e5_m_per_s": 5.09, "resistivity_times_mean_free_path_1e-16_ohm_m2": 26.2, "lowest_plasma_frequency_eV": 2.74, "highest_plasma_frequency_eV": 3.62, "resistivity_times_mean_free_path_along_best_axis_1e-16_ohm_m2": 21.4, "resistivity_times_mean_free_path_along_worst_axis_1e-16_ohm_m2": 33.0, "spin_polarisation_of_current_percent": 29}, "structure": {"cell": {"a": 4.144, "b": 9.777, "c": 6.523}, "sites": [["Hf", "4c", 0, 0.0742, 0.25], ["Mn", "4c", 0, 0.791, 0.25], ["Al", "8f", 0, 0.3686, 0.0525]], "relaxed_in": "r²SCAN", "starting_structure": "a calculated one from the Alexandria database"}, "ground_state": {"method": "r²SCAN", "program": "dft", "energy_above_hull_meV_per_atom": 89, "magnetic_order": "ferromagnetic"}, "notes_on_the_results": {"notes": ["The plasma frequency is 3.62 eV along b, 3.21 along a and 2.74 along c, with a root mean square of 3.21.", "The resistivity times λ is 21.4 × 10⁻¹⁶ Ω m² along b, 26.8 along a and 33.0 along c, with a harmonic mean of 26.2.", "The mean plasma frequency is 2.57 eV for the majority spin and 1.92 eV for the minority spin, which add in squares. In these sums the two spins have 0.11 and 0.14 states per eV and atom, with root-mean-square velocities of 6.05 and 4.12 × 10⁵ m/s. With one relaxation time, the current's spin polarisation is 29%, in favour of the majority spin."]}, "run_times": {"this_property": ["r²SCAN single point with band energies, 3 runs (8 atoms, 750 k-points, spin-polarised): from 20 s (bands at 320 k-points) to 26 s (bands at 108 k-points) on 16 vCPUs, summing to 69 s.", "BoltzTraP2, band interpolation and Boltzmann transport, 2 runs (8 atoms): 9 s (11 bands, 264 irreducible k-points) and 10 s (10 bands, 108 irreducible k-points) on 4 vCPUs (AMD EPYC).", "Together these used 20 vCPU-minutes."]}}